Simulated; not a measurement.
{"formula": "ZnSiN2", "space_group": "Pna2_1", "property": "point defect", "of": {"defect": "Al on Si's site"}, "method": {"name": "HSE06 supercell at one k-point, with the atoms relaxed from where r²SCAN left them after a search in PBEsol, and corrected for its size, with r²SCAN's changes of energy in a larger supercell of 160 atoms", "program": "VASP 6.6.1, with our DFT code for the band gap and the permittivities, and pydefect 0.10.1 for the correction", "known_error": "Only two deep acceptors' levels were checked, which were 0.06 and 0.13 eV deeper than measured; it binds localised holes less deeply than our study in r²SCAN, by up to 2 eV in the widest gaps; those tests had no larger supercell and no relaxation in the hybrid."}, "notes": ["Charges from +3 to −1 were calculated, in a supercell of 64 atoms whose images lie 9.6 Å apart. There, at one mean-value k-point, away from Γ, VASP relaxed 34 defect structures with PBEsol, and then, with r²SCAN, the best at each charge that the defect held. A relaxation stops, often at its first step in the second functional, once it is predicted to gain under 4 meV more in the first or 8 meV in the second, and that gain is counted. One that runs out of steps may have up to 50 meV left. The size correction (after Kumagai and Oba) uses a static permittivity of 9.0 to 9.8 by axis.", "Only the nearest neighbours are listed, so longer bonds may be left out.", "The remaining notes are on the crystal's structure and ground state.", "The gap in r²SCAN is typically 20 to 30% too narrow, by our tests."], "caution": "Some of these results are doubtful; see the notes after them.", "values": {"host_band_gap_eV": 4.83, "stable_charges": [0, -1], "further_charges_may_be_stable": true, "transition_levels": [{"charges": "0/-1", "above_valence_band_eV": 0.47, "below_conduction_band_eV": 4.36}], "capture_of_a_carrier": {"charge_before": 0, "captures": "electron", "zero_phonon_line_eV": 4.36, "relaxation_energy_eV": 0.58, "mean_phonon_energy_meV": 74, "huang_rhys_factor": 7.9, "classical_barrier_to_nonradiative_capture_eV": 6.14, "emission_peak_if_radiative_eV": 3.78, "emission_width_at_300_K_eV": 0.52}}, "structure": {"cell": {"a": 5.235, "b": 6.254, "c": 5.022}, "sites": [["Zn", "4a", 0.0836, 0.1245, 0], ["Si", "4a", 0.0727, 0.6251, 0.001], ["N", "4a", 0.0555, 0.5988, 0.3469], ["N", "4a", 0.1077, 0.1519, 0.4055]], "relaxed_in": "r²SCAN", "starting_structure": "a calculated one from the Materials Project"}, "ground_state": {"method": "r²SCAN", "program": "our DFT code", "energy_above_hull_meV_per_atom": 0, "magnetic_order": "none"}, "notes_on_the_results": {"notes": ["VASP then relaxed the perfect cell and six of the defect's structures in HSE06, on the same lattice. The perfect cell's atoms moved by up to 0.01 Å, which gained 0.01 eV, and the defect's structures were given the same moves beforehand. The valence-band top is the perfect cell's highest level, moved by r²SCAN's step from its k-point to the true top. The gap of 4.83 eV is HSE06's by our DFT code on r²SCAN's structure, less the 0.02 eV by which relaxing narrowed it at the cell's k-point.", "With r²SCAN, VASP also relaxed the states that are stable or nearly so in a larger supercell, of 160 atoms whose images lie 12.5 Å apart, and corrected them likewise. That changed their energies by +0.01 eV at 0 and −0.02 eV at −1. HSE06 wasn't run in that cell, and its energies at those charges are given the same changes.", "As the Fermi level rises through the gap, the defect's charge goes from 0 to −1. (0/−1) lies 0.47 eV above the valence-band top and 4.36 eV below the conduction-band bottom. No positive state was found to be stable in the gap (but no starting structure put a second hole into the first one's distortion).", "Counting from the valence-band top, the study from r²SCAN's energies, in HSE06's gap of 4.85 eV on r²SCAN's structure, has (0/−1) at 0.68 eV. That study's energy at a charge of 0 isn't plain r²SCAN's, whose self-interaction tends to spread a carrier. The trapped hole's energy is taken from its orbital, as calculated in the same structure without that carrier.", "At a charge of −1, it has 4 N at 1.84 Å, where Si had 4 N at 1.74 Å. At a charge of 0, with one unpaired electron and 53% of the atoms' spin on one N, it has 4 N at 1.83 to 1.89 Å, where Si had 4 N at 1.74 Å.", "At a charge of +1 it can rearrange, but the best such structure that was found misses being stable by 0.08 eV where it comes nearest: it has 4 N at 1.78 to 1.85 Å, where Si had 4 N at 1.74 Å, and lies 0.3 Å off the site, and two N have formed a bond of 1.65 Å.", "The defect's own relaxation in HSE06 gained 0.34 eV at +3, 0.15 eV at +2, 0.00 eV at +1, 0.02 eV at 0 and 0.00 eV at −1. With self-interaction taken out, the study in r²SCAN traps a hole 0.68 eV from the valence-band top, at a charge of 0. Methods can differ by half an eV or more on such a carrier, even on one structure.", "At a charge of 0 the defect can capture an electron from the conduction-band bottom, which frees 4.36 eV. The atoms then move, by 1.1 amu^½ Å in mass-weighted distance, and give 0.58 eV to phonons, so the emission peaks at 3.78 eV. Of that relaxation, 0.21 eV is the correction for the cell's size, mostly for the ions' polarisation beyond it. The motion and its forces are only those within the cell. By the forces that set off that motion, the phonons' mean energy is 74 meV, and so the Huang–Rhys factor is 7.9. That makes the band 0.49 eV wide at half its height in the cold, and 0.52 eV at 300 K. The two states' parabolas cross 6.1 eV up, which is the classical barrier to capture without light. Any error in HSE06's gap passes into these energies. Stiff modes rule the phonons' mean energy, so the Huang–Rhys factor is a lower bound. In our one test, HSE06 put the emission of C in GaN 0.6 eV too low.", "HSE06 often makes so wide a gap too narrow, by a few tenths of an eV or, in the widest, by over 2 eV, so levels may lie further from one edge or both than is given, and one just inside the true gap may be missed."]}, "run_times": {"this_property": ["Our DFT code, r²SCAN single point (16 atoms, 72 k-points): 8 s on 4 vCPUs (Intel Xeon 6975P-C).", "Our DFT code, HSE06 single point with band energies (16 atoms, 36 k-points, bands at 8 k-points): 66 s on 16 vCPUs (AMD EPYC).", "Our DFT code, r²SCAN single point with band energies (16 atoms, 108 k-points, bands at 4 k-points): 10 s on 4 vCPUs (AMD EPYC).", "Our DFT code, r²SCAN DFPT Γ-point phonons, permittivity and Born charges with their ground state (16 atoms, 72 k-points, further k-points of its own for the field's response): 4 s on one H100 GPU.", "pydefect, finite-size charge corrections, 48 runs: 2 to 3 s each on 4 vCPUs, summing to 1.7 min.", "Its runs, timed or not, include those on the perfect crystal, and the semilocal search for the defect's structures."]}}